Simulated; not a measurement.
{"formula": "CaYAgTe2Se", "space_group": "Cmcm", "property": "orbital make-up of the electronic states", "method": {"name": "r²SCAN+rVV10, with Löwdin's projections of the states", "program": "our DFT code", "known_error": "In our tests on 61 crystals, our DFT code and VASP agreed within 0.05 eV on a centre and 1 point on a share nine times in ten, but another choice of orbitals often changes a share by 10 to 60% of itself, and typically moves a centre by 0.1 eV, or by 0.3 for an early metal's d and 0.7 for a metal's p."}, "notes": ["Our DFT code projects the states on free atoms' orbitals, made orthogonal by Löwdin's method, and our own script averages over energy, so counts and shares are approximate.", "A shell's centre is the mean energy of the middle 80% of its filled states, over all its element's atoms, and its marks are the means around their 10% and 90% points. Its count includes its share of the bonds, so a formally empty shell has one too.", "Energies are from the valence-band top, and states are counted down to −12 eV, or −17 for Y 4d, Te 5s, Te 5p and Se 4p. A shell may have gaps between its marks, so its centre is a mean and needn't be a level. Weight in a distant band can pull a mark far out, and the centre too.", "The shares of the highest filled and the lowest empty state are means over any states that are degenerate with them. Those within 0.3 eV can differ, since a flatter band nearby can outweigh that state.", "The rest of the states lies in shells that aren't named, such as most elements' outer s, or in no orbital, as between the atoms. Most metals' empty p shells aren't projected on, so their neighbours' counts and shares take in part of that weight.", "The empty d shell of Ca is projected on for the shares, and not for the counts.", "The d shells of Ca and Y are wide enough to take in part of the neighbours' states, so their weight in the filled states can be too high.", "These states are calculated without spin–orbit coupling, which would split Se 4p and Te 5p.", "The remaining notes are on the crystal's structure and ground state.", "r²SCAN+rVV10 puts Cu's and Ag's filled d levels too high, so such a compound's gap is typically 0.6 to 1.1 eV too narrow, and can close.", "With spin–orbit coupling a gap in r²SCAN+rVV10 is usually too narrow, so it needn't be nearer the real one than the gap without."], "values": {"filled_shells": {"Ag 4d": {"electrons_per_atom": 9.8, "centre_eV": -4.49, "lower_mark_eV": -5.1, "upper_mark_eV": -2.4}, "Y 4d": {"electrons_per_atom": 1.9, "centre_eV": null, "lower_mark_eV": null, "upper_mark_eV": -1.1}, "Te 5s": {"electrons_per_atom": 1.8, "centre_eV": -10.88, "lower_mark_eV": -11.3, "upper_mark_eV": -8.5}, "Te 5p": {"electrons_per_atom": 4.9, "centre_eV": -2.31, "lower_mark_eV": -4.5, "upper_mark_eV": -0.8}, "Se 4p": {"electrons_per_atom": 5.0, "centre_eV": -3.08, "lower_mark_eV": -5.1, "upper_mark_eV": -1.2}}, "shares_within_0.3_eV_of_the_valence_band_top_percent": {"Te 5p": 63, "Se 4p": 19, "Ag 4d": 9, "Y 4d": 4, "Ca 3d": 1, "the rest": 3}, "shares_within_0.3_eV_of_the_conduction_band_bottom_percent": {"Y 4d": 66, "Ca 3d": 15, "Te 5p": 6, "Se 4p": 2, "Ag 4d": 2, "the rest": 8}, "shares_of_the_highest_filled_state_percent": {"Te 5p": 68, "Se 4p": 18, "Ag 4d": 8, "Te 5s": 1, "the rest": 5}, "shares_of_the_lowest_empty_state_percent": {"Y 4d": 66, "Ca 3d": 16, "Te 5p": 4, "Ag 4d": 3, "Se 4p": 3, "the rest": 8}}, "structure": {"cell": {"a": 4.286, "b": 14.223, "c": 10.714}, "sites": [["Ag", "4c", 0, 0.4799, 0.25], ["Ca", "4c", 0, 0.7391, 0.25], ["Y", "4a", 0, 0, 0], ["Te", "8f", 0, 0.3504, 0.0591], ["Se", "4c", 0, 0.0901, 0.25]], "relaxed_in": "r²SCAN+rVV10", "starting_structure": "a calculated one from the Open Quantum Materials Database"}, "ground_state": {"method": "r²SCAN+rVV10", "program": "our DFT code", "energy_above_hull_meV_per_atom": 60, "magnetic_order": "none"}, "notes_on_the_results": {"notes": ["Part of Y 4d lies far down, among the s bands, which pull its lower mark down to −9.4 eV, and can pull its centre too, which comes out at −3.08 eV, so neither is given as a value."]}, "run_times": {"this_property": ["Our DFT code, r²SCAN+rVV10 single point with density of states, 2 runs (12 atoms, 108 k-points, 1,176-point k-mesh for the density of states): 44 to 60 s each on 16 vCPUs (AMD EPYC).", "Of these, the runs added for the analysis of the shells (methods run: r²SCAN+rVV10) used 16 vCPU-minutes.", "Of these, the runs added for the analysis of the band edges (methods run: r²SCAN+rVV10) used 12 vCPU-minutes.", "A calculation may also rest on runs that weren't added for it."]}}